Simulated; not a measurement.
{"formula": "Cs3Rb(TeO3)2", "space_group": "P-3m1", "property": "orbital make-up of the electronic states", "method": {"name": "r²SCAN+rVV10, with Löwdin's projections of the states", "program": "our DFT code", "known_error": "In our tests on 61 crystals, our DFT code and VASP agreed within 0.05 eV on a centre and 1 point on a share nine times in ten, but another choice of orbitals often changes a share by 10 to 60% of itself, and typically moves a centre by 0.1 eV, or by 0.3 for an early metal's d and 0.7 for a metal's p."}, "notes": ["Our DFT code projects the states on free atoms' orbitals, made orthogonal by Löwdin's method, and our own script averages over energy, so counts and shares are approximate.", "A shell's centre is the mean energy of the middle 80% of its filled states, over all its element's atoms, and its marks are the means around their 10% and 90% points. Its count includes its share of the bonds, so a formally empty shell has one too.", "What a shell has below the lowest energy that is counted, as in the 2s bands of N, O and F, is left out, so its count can be short.", "Energies are from the valence-band top, and states are counted down to −12 eV, or −17 for Cs 5p, Rb 4p and Te 5s. A shell may have gaps between its marks, so its centre is a mean and needn't be a level. Weight in a distant band can pull a mark far out, and the centre too.", "The shares of the highest filled and the lowest empty state are means over any states that are degenerate with them. Those within 0.3 eV can differ, since a flatter band nearby can outweigh that state.", "The rest of the states lies in shells that aren't named, such as most elements' outer s, or in no orbital, as between the atoms. At the lowest empty state it is so large that the named shells are a poor description. Most metals' empty p shells aren't projected on, so their neighbours' counts and shares take in part of that weight.", "The empty d shell of Cs isn't projected on, so the other atoms' shares take in part of that weight.", "These states are calculated without spin–orbit coupling, which would split Cs 5p, Rb 4p and Te 5p.", "The remaining notes are on the crystal's structure and ground state.", "The gap in r²SCAN+rVV10 is typically 20 to 30% too narrow, by our tests."], "structure": {"cell": {"a": 6.611, "c": 7.858}, "sites": [["Cs", "1a", 0, 0, 0], ["Cs", "2d", "1/3", "2/3", 0.3598], ["Rb", "1b", 0, 0, 0.5], ["Te", "2d", "1/3", "2/3", 0.8308], ["O", "6i", 0.1892, 0.8108, 0.7227]], "relaxed_in": "r²SCAN+rVV10", "starting_structure": "a calculated one from the Alexandria database"}, "values": {"filled_shells": {"Cs 5p": {"electrons_per_atom": 5.9, "centre_eV": -6.68, "lower_mark_eV": -7.0, "upper_mark_eV": -6.1}, "Rb 4p": {"electrons_per_atom": 5.9, "centre_eV": -8.62, "lower_mark_eV": -9.1, "upper_mark_eV": -7.6}, "Te 5s": {"electrons_per_atom": 1.2, "centre_eV": -7.92, "lower_mark_eV": -9.1, "upper_mark_eV": -1.5}, "Te 5p": {"electrons_per_atom": 2.1, "centre_eV": -3.38, "lower_mark_eV": -5.2, "upper_mark_eV": -1.5}, "O 2p": {"electrons_per_atom": 5.1, "centre_eV": -1.47, "lower_mark_eV": -4.3, "upper_mark_eV": -0.3}}, "shares_within_0.3_eV_of_the_valence_band_top_percent": {"O 2p": 75, "Te 5p": 9, "Te 5s": 7, "the rest": 9}, "shares_within_0.3_eV_of_the_conduction_band_bottom_percent": {"Te 5p": 40, "O 2p": 24, "the rest": 36}, "shares_of_the_highest_filled_state_percent": {"O 2p": 73, "Te 5p": 11, "Te 5s": 8, "the rest": 8}, "shares_of_the_lowest_empty_state_percent": {"Te 5p": 34, "O 2p": 22, "the rest": 43}}, "ground_state": {"method": "r²SCAN+rVV10", "program": "our DFT code", "energy_above_hull_meV_per_atom": 0, "magnetic_order": "none"}, "notes_on_the_results": {"notes": ["The highest energy at which Cs 5p holds most of the states is −6.23 eV, and the next band begins 2.35 eV above that. The highest energy at which Rb 4p holds most of the states is −8.58 eV, with no empty range between that and the next filled states."]}, "run_times": {"this_property": ["Our DFT code, r²SCAN+rVV10 single point with density of states (12 atoms, 100 k-points, 700-point k-mesh for the density of states): 18 s on 16 vCPUs (Intel Xeon)."]}}